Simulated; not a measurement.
{"material": "amorphous SiO₂/largely crystalline HfO₂ with an oxide layer of 50% Mg and 50% Sc", "family": "dipole layers between amorphous silica and largely crystalline hafnia", "design": {"dopant": "Sc", "codopant": "Mg", "share": 50}, "added_cations_1e14_per_cm2": {"Mg": 3.63, "Sc": 3.63}, "method": "Learned potentials made this structure. NEP89 quenched the two films, and PET-MAD relaxed them, and then, with every mass set to 25 u, melted the middle of the stack at 5000 K, held it at 3200 K for 4.5 ps, cooled it to 1400 K in 9 ps and then to 100 K, and relaxed it. r²SCAN at 500 eV (PAW, Γ point, dipole correction) then relaxed it for up to 12 steps, towards 0.12 eV/Å. Atoms tagged 0 stayed where the potentials put them, and those tagged 2 moved as one body. The undoped stacks' and crystalline oxides' values were calculated beforehand in the DFT code, with the same PAW files. A threshold shift is the vacuum step of a blank, which is the same stack with a layer of HfO₂, less this stack's.", "check_against_measurements": "This method missed its check: for six elements, differences between mean shifts were 0.32 V off, where 0.25 was allowed and predicting no change gives 0.44. That supports a large change's direction, and not its size. The other quantities are unchecked. Measured with Sc alone, in other stacks: −0.05 V for a whole film of its oxide, with fixed charge taken out (Adachi et al., ECS Transactions 11(4), 157, 2007).", "limits": "There is no silicon channel, gate metal or fixed charge, and the layer was put at the interface by hand. The potentials have no explicit long-range electrostatics. PET-MAD's energies favour large dipoles more than r²SCAN's do, so it probably exaggerates differences between layers. The slab's free faces can set its gap. The melt's height is fixed by an assumed volume for each oxide, which the added thickness mostly repeats.", "note": "This is one small glass. Its step scatters from glass to glass by 0.6 to 1.2 V, depending on the layer, so only the mean of many is a prediction. A state's shares are as the DFT code divides it among the atoms, and another division would give other shares.", "zero_of_the_shifts": "The blank only adds HfO₂ to HfO₂, which should shift nothing, yet its vacuum step lies 0.26 ± 0.05 V from that of the stack with no layer, for an unknown cause. So the zero of these shifts is unsure by about that much, and those from the blank were mostly more negative than the measured ones.", "threshold_shift_of_all_cells_V": {"mean": -0.277, "standard_error": 0.072, "cells": 128, "mean_from_the_stack_with_no_layer": -0.012}, "r2SCAN": {"vacuum_step_hafnia_less_silica_eV": -3.003, "slab_gap_eV": 2.926, "highest_filled_state_shares": {"Si": 0.04, "O": 0.95, "Hf": 0.0, "Sc": 0.0, "Mg": 0.01}, "lowest_empty_state_shares": {"Si": 0.0, "O": 0.38, "Hf": 0.61, "Sc": 0.0, "Mg": 0.0}, "threshold_shift_V": 1.071, "largest_force_left_eV_per_angstrom": 0.527, "dopants": {"Mg": {"effective_coordination_number": 4.15, "oxygen_bond_angstrom": 2.056, "share_of_its_oxygens_on_Si": 0.59, "share_of_its_oxygens_on_Hf": 0.53}, "Sc": {"effective_coordination_number": 5.08, "oxygen_bond_angstrom": 2.079, "share_of_its_oxygens_on_Si": 0.35, "share_of_its_oxygens_on_Hf": 0.71}}, "Si_O_Si_bridges": 40, "oxygens_on_one_Si": 16, "O_O_bonds": 0}, "structure_from_the_learned_potentials": {"cell_angstrom": [10.5, 10.5, 28.0], "elements": "Si O O O O Si Si O O O Si O Si O O Si Si O Si Si O O O O O O O Si O O Si O O O O O O O Si O Si Si O O Si O Si O O O O Si O O O O Si O O O Si O O Si O O Si O O Si Si Si O Hf Hf O O O O O O O O Hf O Hf O O O O O Hf O Hf O Hf O O O O O Hf Hf O O Hf Hf O O O O O Hf Hf O O O O Hf Hf O O O O Hf Hf O O O O Hf Hf O O Hf Hf O Hf Hf O O O Hf O O Sc Mg O O O Mg Mg Mg Sc O Sc O O Sc O O O", "tags": "000001011011011100101010101100101100001101100101011011011110000110100100221222121111112221212121122121112212111222111122122112111222222112212211111111111111111111", "positions_angstrom": [[2.89, 8.423, 5.591], [7.888, 6.806, 5.939], [8.286, 2.009, 6.917], [9.665, 8.575, 5.443], [4.387, 8.602, 5.015], [7.219, 9.037, 15.631], [6.776, 9.222, 8.472], [4.184, 3.431, 9.572], [5.542, 4.083, 14.868], [8.072, 8.752, 7.608], [0.755, 0.231, 12.153], [10.015, 5.897, 10.613], [1.938, 3.24, 6.658], [7.316, 10.438, 9.403], [0.529, 4.356, 13.53], [9.071, 5.028, 9.691], [1.843, 8.073, 8.132], [3.144, 2.26, 6.178], [7.028, 5.671, 11.814], [1.388, 6.0, 6.132], [6.035, 1.907, 10.351], [4.971, 0.527, 5.426], [1.803, 9.723, 11.474], [1.742, 9.541, 5.233], [5.776, 4.777, 12.367], [8.966, 5.626, 8.127], [7.552, 5.112, 10.387], [4.675, 4.67, 13.572], [0.643, 9.047, 7.591], [0.4, 2.81, 6.354], [0.074, 2.076, 9.859], [2.182, 4.626, 5.895], [4.057, 8.149, 11.387], [2.426, 4.962, 10.571], [7.006, 9.18, 5.18], [5.868, 2.868, 5.87], [1.496, 6.551, 7.664], [10.315, 5.756, 5.835], [2.448, 8.278, 11.212], [6.063, 8.169, 9.495], [8.16, 8.385, 6.014], [6.842, 0.591, 10.848], [6.534, 7.232, 11.841], [10.125, 0.452, 5.963], [8.85, 5.644, 6.504], [1.595, 2.468, 10.34], [0.329, 9.528, 6.053], [2.105, 8.011, 9.676], [4.987, 1.571, 7.929], [9.588, 3.411, 9.789], [1.772, 7.261, 12.29], [9.874, 1.693, 6.935], [10.297, 0.951, 11.037], [5.945, 9.868, 11.522], [2.157, 7.042, 5.155], [8.274, 5.521, 12.892], [5.634, 8.345, 11.055], [5.174, 1.432, 15.207], [8.027, 10.393, 15.364], [5.635, 9.435, 7.345], [4.702, 1.822, 6.337], [6.578, 3.609, 8.231], [3.113, 8.473, 7.208], [6.188, 2.681, 15.286], [1.689, 1.305, 12.904], [1.97, 3.516, 8.243], [2.585, 3.657, 9.734], [10.328, 1.296, 8.42], [8.047, 4.34, 6.04], [5.478, 2.661, 9.048], [7.188, 3.207, 6.762], [5.518, 9.542, 5.732], [3.501, 2.147, 21.157], [10.5, 0.677, 22.55], [1.763, 7.461, 17.558], [6.996, 2.147, 21.162], [5.245, 4.634, 22.927], [5.251, 7.075, 22.978], [5.36, 8.558, 19.21], [5.252, 9.884, 22.923], [0.729, 6.79, 14.969], [2.635, 9.361, 14.412], [8.875, 8.951, 19.326], [3.646, 0.521, 19.03], [3.254, 7.601, 16.266], [10.146, 4.589, 18.852], [10.497, 4.675, 20.97], [10.495, 7.398, 21.165], [0.006, 9.926, 20.966], [10.488, 0.743, 17.004], [1.753, 9.881, 22.921], [3.932, 10.388, 15.467], [3.498, 4.675, 20.971], [3.529, 4.346, 18.86], [10.498, 2.149, 21.164], [7.867, 6.32, 16.644], [1.614, 8.559, 19.26], [3.498, 7.396, 21.167], [8.746, 4.634, 22.925], [5.993, 6.058, 16.98], [7.003, 7.394, 21.158], [1.495, 2.181, 17.288], [4.913, 7.632, 17.405], [5.585, 9.026, 15.476], [1.752, 1.823, 22.973], [3.501, 0.677, 22.548], [6.906, 2.459, 18.76], [8.744, 7.079, 22.985], [7.184, 8.466, 17.231], [8.93, 5.112, 15.389], [10.221, 3.344, 17.242], [3.504, 9.921, 20.966], [6.999, 5.928, 22.554], [8.747, 3.264, 21.452], [5.301, 3.59, 19.355], [3.802, 9.898, 17.422], [0.865, 5.741, 17.645], [0.472, 8.828, 16.953], [6.997, 0.679, 22.552], [8.748, 8.514, 21.45], [5.663, 0.851, 19.118], [1.746, 4.631, 22.926], [8.752, 9.887, 22.918], [3.592, 6.276, 18.378], [1.86, 2.825, 14.044], [1.748, 8.512, 21.449], [3.516, 3.558, 13.317], [1.618, 0.803, 18.955], [8.654, 3.273, 19.372], [5.246, 1.827, 22.98], [5.248, 3.266, 21.452], [5.251, 8.512, 21.451], [1.742, 7.073, 22.979], [6.999, 9.924, 20.969], [10.494, 5.927, 22.555], [7.078, 9.734, 18.903], [1.641, 3.676, 19.243], [1.749, 3.265, 21.45], [3.496, 5.926, 22.557], [4.011, 6.065, 13.975], [8.746, 1.827, 22.979], [7.0, 4.672, 20.97], [0.111, 9.911, 18.651], [10.058, 2.186, 14.656], [2.242, 1.156, 15.644], [2.56, 7.343, 14.193], [9.401, 6.813, 13.938], [6.865, 2.85, 16.818], [3.468, 2.333, 18.036], [7.599, 2.44, 14.495], [0.825, 10.154, 15.166], [8.653, 0.642, 13.588], [1.042, 5.542, 11.635], [8.894, 1.773, 16.291], [2.014, 3.716, 15.96], [8.988, 3.769, 13.723], [10.33, 10.069, 13.364], [8.058, 0.831, 18.158], [0.483, 4.972, 15.746], [8.782, 5.911, 18.284], [8.024, 7.732, 15.043], [7.833, 1.051, 11.981]]}, "structure_after_r2SCAN": {"cell_angstrom": [10.5, 10.5, 28.0], "elements": "Si O O O O Si Si O O O Si O Si O O Si Si O Si Si O O O O O O O Si O O Si O O O O O O O Si O Si Si O O Si O Si O O O O Si O O O O Si O O O Si O O Si O O Si O O Si Si Si O Hf Hf O O O O O O O O Hf O Hf O O O O O Hf O Hf O Hf O O O O O Hf Hf O O Hf Hf O O O O O Hf Hf O O O O Hf Hf O O O O Hf Hf O O O O Hf Hf O O Hf Hf O Hf Hf O O O Hf O O Sc Mg O O O Mg Mg Mg Sc O Sc O O Sc O O O", "tags": "000001011011011100101010101100101100001101100101011011011110000110100100221222121111112221212121122121112212111222111122122112111222222112212211111111111111111111", "positions_angstrom": [[2.89, 8.423, 5.591], [7.888, 6.806, 5.939], [8.286, 2.009, 6.917], [9.665, 8.575, 5.443], [4.387, 8.602, 5.015], [7.788, 9.736, 15.226], [6.776, 9.222, 8.472], [4.205, 3.38, 9.581], [5.748, 4.52, 14.836], [8.072, 8.752, 7.608], [0.981, 0.508, 11.995], [10.246, 5.93, 10.513], [1.938, 3.24, 6.658], [7.327, 10.404, 9.424], [0.977, 4.897, 13.344], [9.174, 5.143, 9.669], [1.843, 8.073, 8.132], [3.144, 2.26, 6.178], [7.274, 6.12, 11.808], [1.388, 6.0, 6.132], [6.199, 2.013, 10.335], [4.971, 0.527, 5.426], [1.919, 10.078, 11.067], [1.742, 9.541, 5.233], [6.172, 5.072, 12.383], [8.966, 5.626, 8.127], [7.718, 5.438, 10.408], [4.962, 4.918, 13.443], [0.643, 9.047, 7.591], [0.4, 2.81, 6.354], [0.056, 2.189, 9.807], [2.182, 4.626, 5.895], [3.939, 8.195, 11.521], [2.543, 4.957, 10.592], [7.006, 9.18, 5.18], [5.868, 2.868, 5.87], [1.496, 6.551, 7.664], [10.315, 5.756, 5.835], [2.39, 8.542, 11.123], [5.933, 8.216, 9.478], [8.16, 8.385, 6.014], [6.801, 0.594, 10.828], [6.526, 7.574, 11.852], [10.125, 0.452, 5.963], [8.85, 5.644, 6.504], [1.589, 2.506, 10.316], [0.329, 9.528, 6.053], [2.104, 7.964, 9.68], [4.987, 1.571, 7.929], [9.568, 3.493, 9.766], [1.534, 7.754, 12.303], [9.874, 1.693, 6.935], [10.253, 1.224, 11.153], [5.58, 10.081, 11.328], [2.157, 7.042, 5.155], [8.597, 6.254, 12.773], [5.5, 8.508, 11.012], [5.787, 1.889, 14.898], [8.543, 11.143, 15.095], [5.635, 9.435, 7.345], [4.702, 1.822, 6.337], [6.578, 3.609, 8.231], [3.113, 8.473, 7.208], [6.675, 3.224, 14.986], [1.915, 1.491, 12.83], [1.97, 3.516, 8.243], [2.63, 3.666, 9.717], [10.328, 1.296, 8.42], [8.047, 4.34, 6.04], [5.51, 2.656, 9.035], [7.188, 3.207, 6.762], [5.518, 9.542, 5.732], [4.072, 2.811, 20.788], [11.071, 1.34, 22.181], [2.329, 8.03, 17.023], [7.567, 2.81, 20.793], [5.816, 5.298, 22.558], [5.822, 7.739, 22.609], [5.951, 9.234, 18.898], [5.823, 10.547, 22.554], [1.502, 7.448, 15.025], [3.165, 9.893, 14.009], [9.428, 9.589, 18.968], [4.271, 1.134, 18.63], [3.948, 8.252, 15.876], [10.789, 5.241, 18.489], [11.068, 5.338, 20.601], [11.066, 8.062, 20.796], [0.577, 10.59, 20.597], [11.016, 1.372, 16.732], [2.324, 10.545, 22.552], [4.522, 10.881, 15.062], [4.069, 5.339, 20.602], [4.06, 4.985, 18.473], [11.069, 2.813, 20.795], [8.62, 7.107, 16.27], [2.155, 9.074, 18.836], [4.07, 8.06, 20.798], [9.317, 5.298, 22.556], [6.772, 6.766, 16.639], [7.574, 8.058, 20.79], [2.05, 2.739, 16.987], [5.555, 8.242, 17.111], [6.196, 9.594, 14.928], [2.324, 2.486, 22.604], [4.072, 1.34, 22.179], [7.477, 3.153, 18.417], [9.316, 7.742, 22.616], [7.701, 9.243, 16.842], [9.518, 5.684, 15.212], [10.81, 3.968, 16.907], [4.076, 10.584, 20.598], [7.57, 6.592, 22.185], [9.318, 3.928, 21.083], [5.842, 4.261, 18.982], [4.516, 10.49, 17.046], [1.78, 6.173, 17.372], [1.049, 9.483, 16.552], [7.568, 1.342, 22.184], [9.319, 9.178, 21.081], [6.246, 1.539, 18.799], [2.317, 5.294, 22.557], [9.324, 10.551, 22.549], [4.322, 6.899, 18.012], [2.199, 3.203, 13.742], [2.319, 9.176, 21.08], [3.957, 3.702, 13.069], [2.239, 1.327, 18.599], [9.205, 4.039, 19.008], [5.817, 2.491, 22.611], [5.819, 3.93, 21.083], [5.822, 9.176, 21.082], [2.313, 7.737, 22.61], [7.57, 10.588, 20.6], [11.065, 6.59, 22.186], [7.658, 10.439, 18.538], [2.208, 4.209, 18.942], [2.32, 3.928, 21.081], [4.067, 6.59, 22.188], [4.145, 6.259, 13.691], [9.318, 2.491, 22.61], [7.571, 5.336, 20.602], [0.71, 10.469, 18.291], [10.473, 2.653, 14.267], [2.791, 1.652, 15.359], [3.17, 7.89, 13.898], [10.27, 8.136, 13.359], [7.449, 3.365, 16.458], [4.04, 2.943, 17.681], [7.996, 3.193, 14.034], [1.415, 10.718, 14.835], [9.091, 1.259, 13.226], [1.278, 5.855, 11.552], [9.44, 2.362, 15.979], [2.504, 4.155, 15.545], [9.399, 4.588, 13.527], [10.666, 10.184, 13.198], [8.673, 1.549, 17.933], [1.084, 5.533, 15.444], [9.688, 6.758, 17.857], [8.772, 8.511, 14.71], [7.795, 0.733, 12.018]]}, "run_times": ["melt and quench of 2 cells with the learned potential PET-MAD, 64 runs (162 atoms): 2,001 to 4,975 s each on 4 vCPUs (AMD EPYC, Intel Xeon).", "r²SCAN relaxation, 128 runs (162 atoms): 108 to 693 s each on 16 vCPUs (AMD EPYC, Intel Xeon).", "HSE06 single point, 4 runs (162 atoms): 415 to 692 s each on 16 vCPUs (AMD EPYC)."]}